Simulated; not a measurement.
{"formula": "ZnSb2O4", "space_group": "P4_2/mbc", "property": "point defect", "of": {"defect": "Sb on Zn's site"}, "method": {"name": "r²SCAN supercell at one k-point, searched from several starting structures in PBEsol, relaxed in VASP, given its energies by single points in our DFT code, corrected for its size, and set against HSE06's band edges", "program": "VASP 6.6.1 for the supercells' structures, with our DFT code for their energies, our DFT code for the band edges and the permittivity, and pydefect 0.10.1 for the correction", "known_error": "This sort of defect wasn't checked systematically, but donors' levels deeper than 0.1 eV were 0.4 eV from measured ones on average, and anion vacancies' 0.6 eV; formation energies were 0.5 eV off for Schottky and Frenkel pairs, nearly all in halides, and a like calculation of neutral oxygen vacancies was 0.8 eV off. All those tests but the oxygen vacancies' had VASP's energies for the supercells, and not our DFT code's. The cells weren't relaxed again in our DFT code, which would usually change the energies only slightly. A capture's relaxation and emission peak are more sensitive to that."}, "notes": ["Charges from +3 to −1 were calculated, in a supercell of 56 atoms whose images lie 10.4 Å apart. There, at one mean-value k-point, away from Γ, VASP relaxed 19 defect structures with PBEsol, and then, with r²SCAN, the best at each charge that the defect held. A relaxation stops, often at its first step in the second functional, once it is predicted to gain under 4 meV more in the first or 8 meV in the second, and that gain is counted. One that runs out of steps may have up to 50 meV left. The size correction (after Kumagai and Oba) uses a static permittivity of 10.3 to 11.8 by axis.", "The remaining notes are on the crystal's structure and ground state.", "The gap in r²SCAN is typically 20 to 30% too narrow, by our tests."], "caution": "Some of these results are doubtful; see the notes after them.", "structure": {"cell": {"a": 8.559, "c": 5.949}, "sites": [["Zn", "4d", 0, 0.5, 0.25], ["Sb", "8h", 0.1633, 0.1782, 0], ["O", "8g", 0.1806, 0.6806, 0.25], ["O", "8h", 0.138, 0.4043, 0]], "relaxed_in": "r²SCAN", "starting_structure": "a measured one from the Crystallography Open Database"}, "values": {"host_band_gap_eV": 3.63, "stable_charges": null, "transition_levels": [{"charges": "+3/+1", "above_valence_band_eV": 1.98, "below_conduction_band_eV": 1.64}, {"charges": "+1/-1", "above_valence_band_eV": null, "below_conduction_band_eV": null}], "formation_energy_with_fermi_level_at_valence_band_top_eV": {"+3": -4.34, "+2": -1.97, "+1": -0.37, "0": null, "-1": 6.02}, "formation_energy_with_fermi_level_in_mid_gap_eV": 1.1, "growth_for_these_energies": {"favours_the_defect": "most", "chemical_potentials_from_elements_at_0_K_eV": {"Sb": 0.0, "Zn": -0.99}, "in_equilibrium_with": ["elemental Sb", "solid Sb₂O₃ from the Materials Project"]}, "opposite_growth": {"chemical_potentials_from_elements_at_0_K_eV": {"Sb": -0.35, "Zn": -1.15}, "in_equilibrium_with": ["solid Zn₇Sb₂O₁₂"], "adds_to_formation_energy_eV": 0.19}, "capture_of_a_carrier": {"charge_before": 2, "captures": "electron", "zero_phonon_line_eV": 2.03, "relaxation_energy_eV": 1.16, "mean_phonon_energy_meV": 49, "huang_rhys_factor": null, "classical_barrier_to_nonradiative_capture_eV": 0.16, "emission_peak_if_radiative_eV": 0.87, "emission_width_at_300_K_eV": 0.65}}, "ground_state": {"method": "r²SCAN", "program": "our DFT code", "energy_above_hull_meV_per_atom": 0, "magnetic_order": "none"}, "notes_on_the_results": {"notes": ["Aligned by the mean electrostatic potential, HSE06's valence-band top lies 0.43 eV below r²SCAN's, and its conduction-band bottom 0.18 eV above r²SCAN's, whose gap is 3.02 eV with the supercell's settings. These values leave out spin–orbit coupling, which hardly changes the ground state's gap. Unless it is said below, a deep level stays put while those edges move, so its depth changes by that edge's shift.", "The formation energies and levels are from single points in our DFT code with r²SCAN, at the same k-point, on the structures that VASP relaxed: the perfect cell's and the defect's at charges of +3, +2, +1, 0 and −1. The elements' energies are our DFT code's too, as the chemical potentials are. The structures, the spins, the orbitals that decide which states count and the relaxation that follows a capture are VASP's. So are r²SCAN's own gap and band edges above.", "The level (+3/+1) takes more than one electron at once (negative U), and there the charge +2 lies 0.39 eV higher.", "At a charge of +3, it has 6 O at 1.97 to 2.08 Å, where Zn had 6 O at 2.07 to 2.19 Å. At a charge of +1, it has 5 O at 2.02 to 2.33 Å, where Zn had 6 O at 2.07 to 2.19 Å (of which 1 O is now 2.79 Å away), and one O atom has moved 0.8 Å away from the defect's site. At a charge of −1, it has 5 O at 2.03 to 2.47 Å, where Zn had 6 O at 2.07 to 2.19 Å (of which 1 O is now 2.77 Å away), and one O atom has moved 1.0 Å away from the defect's site.", "At a charge of +2 the defect can capture an electron from the conduction-band bottom, which frees 2.03 eV. The atoms then move, by 8.1 amu^½ Å in mass-weighted distance, and give 1.16 eV to phonons, so the emission peaks at 0.87 eV. Of that relaxation, 0.20 eV is the correction for the cell's size, mostly for the ions' polarisation beyond it. The motion and its forces are only those within the cell. By the forces that set off that motion, the phonons' mean energy is 49 meV, and so the Huang–Rhys factor is 24. That makes the band 0.56 eV wide at half its height in the cold, and 0.65 eV at 300 K. The two states' parabolas cross 0.16 eV up, which is the classical barrier to capture without light. Any error in HSE06's gap passes into these energies. This capture is at the level (+2/+1), 1.60 eV above the valence-band top and 2.03 eV below the conduction-band bottom. That isn't among the levels above, since the state at a charge of +2 misses being stable by 0.39 eV where it comes nearest. In that state, with one unpaired electron, it has 6 O at 2.08 to 2.22 Å, where Zn had 6 O at 2.07 to 2.19 Å. Stiff modes rule the phonons' mean energy, and far softer ones the atoms' motion, so that Huang–Rhys factor can't be trusted. In our tests in GaN, this method's emission peaks were 0.15 to 0.9 eV too low.", "O₂ is taken as no richer than at 1000 K and 1 bar, and all else is at 0 K. With the Fermi level near enough to the valence-band top its energy is below zero, so it would form until it had pushed the Fermi level back.", "The size correction reaches 2.2 eV, so the energy at a charge of +3 is less sure. Only the nearest neighbours are listed, so longer bonds may be left out. HSE06 often makes so wide a gap too narrow, by a few tenths of an eV or, in the widest, by over 2 eV, so levels may lie further from one edge or both than is given, and one just inside the true gap may be missed. The edges' error also passes into the formation energies of charged states, and of those with a shallow or localised carrier.", "At some charges this defect may be lower with a carrier that traps itself beside it, since such a trap wasn't sought at every charge. So the values that this is likeliest to change aren't given, and the others are for the structures that were found.", "The remaining notes are on the crystal's structure and ground state.", "Learned potentials relaxed some other structures of this formula and put them higher, and DFT didn't calculate them, so one may still be lower."]}, "run_times": {"this_property": ["Our DFT code, r²SCAN single point (28 atoms, 24 k-points): 15 s on 4 vCPUs (AMD EPYC).", "Our DFT code, HSE06 single point with band energies (28 atoms, 16 k-points, bands at 2 k-points): 1.8 min on 16 vCPUs (AMD EPYC).", "Our DFT code, r²SCAN single point with band energies (28 atoms, 54 k-points, bands at 4 k-points): 21 s on 4 vCPUs (AMD EPYC).", "Our DFT code, r²SCAN DFPT Γ-point phonons, permittivity and Born charges with their ground state (28 atoms, 24 k-points, further k-points of its own for the field's response): 74 s on 16 vCPUs (AMD EPYC).", "pydefect, finite-size charge corrections, 22 runs: 2 to 3 s each on 4 vCPUs (AMD EPYC), summing to 55 s.", "Our DFT code, r²SCAN single point, 6 runs (56 atoms, 1 k-point): from 16 s to 41 s (spin-polarised) on 4 vCPUs (Intel Xeon), summing to 2.5 min.", "Its runs, timed or not, include those on the perfect crystal, and any on an element, but not those behind its hull of competing phases."]}}